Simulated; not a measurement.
{"formula": "CdTiO3", "space_group": "Pmc2_1", "property": "Pockels effect", "method": {"name": "r²SCAN perturbation theory for χ⁽²⁾, the Raman tensors, the Born charges and the vibrations at Γ, in a clamped cell at 0 K and at low optical frequency", "program": "The DFT code, with our own scripts for combining those by Veithen, Gonze and Ghosez's formula", "known_error": "The error of these figures isn't known, since our tests against measurement counted no such run."}, "notes": ["The remaining notes are on the crystal's structure and ground state.", "A real form can lie above another if it is made at high pressure or temperature. DFT can also misrank two forms, as r²SCAN puts rutile above anatase, and hcp Co above bcc.", "The gap in r²SCAN is typically 20 to 30% too narrow, by our tests."], "caution": "Some of these results are doubtful; see the notes after them.", "structure": {"cell": {"a": 7.612, "b": 5.32, "c": 5.442}, "sites": [["Cd", "2a", 0, 0.2372, 0], ["Cd", "2b", 0.5, 0.2537, 0.0816], ["Ti", "4c", 0.2493, 0.2549, 0.5315], ["O", "2a", 0, 0.3424, 0.5796], ["O", "2b", 0.5, 0.1605, 0.5208], ["O", "4c", 0.2014, 0.0516, 0.2541], ["O", "4c", 0.2971, 0.4505, 0.8487]], "relaxed_in": "r²SCAN", "starting_structure": "a calculated one from the Materials Project"}, "values": {"largest_r_pm_per_V": null, "largest_n3r_pm_per_V": null, "largest_n3r_over_the_permittivity_along_the_field_pm_per_V": null}, "ground_state": {"method": "r²SCAN", "program": "dft", "energy_above_hull_meV_per_atom": 26, "magnetic_order": "none"}, "notes_on_the_results": {"notes": ["This run failed a check, so its figures are only in these notes, as calculated, and aren't given as values. A polar vibration, at 33 cm⁻¹, is too near zero to tell whether the crystal would distort, since for such a vibration a real frequency under 49 cm⁻¹ can't be told from an imaginary one. That vibration's kinetic energy is 72% O and 24% Ti. The polar vibrations' springs are so weak, above all that of the one at 33 cm⁻¹, that an error of 0.06 eV/Å² in the force constants could change the result by more than a quarter.", "The electrons' response keeps r²SCAN's own gap, which is about 2.8 eV on its k-mesh, though a mesh can miss the band edges. The cell is clamped, as above its acoustic resonances, so the part that a piezoelectric strain adds is left out.", "r in pm/V, with its electrons' and its ions' parts in brackets, and x, y and z along a, b and c: r₅₁ = −311 (−0.67, −310), r₃₃ = −50.7 (−2.11, −48.6), r₂₃ = −25.9 (−0.80, −25.1), r₄₂ = −24.4 (−0.82, −23.6), r₁₃ = −18.2 (−0.65, −17.5), and symmetry gives the rest.", "The largest coefficient for any polarisation of the light and direction of the field is 313 pm/V, for light polarised at θ = 45° from z and φ = 0° from x, and a field at θ = 84° from z and φ = 0° from x. The clamped permittivity along that field is 1772.", "Of that coefficient, taken as positive, the electrons give +0.82 pm/V and the ions +312. The ions' largest part comes from the vibration at 33 cm⁻¹ (+305 pm/V, with its kinetic energy 72% on O and 24% on Ti). With the force constants stiffer by an assumed error of 0.06 eV/Å², the largest r would be about 182 pm/V. With them as much softer, it could change far more.", "The electrons' refractive index n at low frequency is 2.504 for light polarised along a, 2.499 along b and 2.465 along c. A field E changes the refractive index n by −n³rE/2.", "The product n³r reaches 4800 pm/V, for about the same light and field as r.", "The ratio of n³r to the clamped permittivity along the field reaches 11.2 pm/V, for light polarised at θ = 33° from z and φ = 0° from x, and a field at θ = 6° from z and φ = 0° from x. There n is 2.476, the clamped permittivity is 97.3, and r is 72.1 pm/V, of which the electrons give +1.73 pm/V and the ions +70.3. The ions' largest parts come from the vibrations at 33 cm⁻¹ (+30.8 pm/V, with its kinetic energy 72% on O and 24% on Ti) and 195 cm⁻¹ (+22.4 pm/V, with 71% on O and 23% on Ti). With the force constants stiffer by an assumed error of 0.06 eV/Å², the r in the largest n³r over the permittivity would be about 58.0 pm/V. With them as much softer, it could change far more.", "The remaining notes are on the crystal's structure and ground state.", "The crystal lies 26 meV per atom above another structure of this formula, one from the Materials Project in space group R-3."]}, "run_times": {"this_property": ["r²SCAN DFPT Raman tensors and χ⁽²⁾ with their ground state (20 atoms, 75 k-points, 120-point k-mesh for the density and further k-points of its own for the field's response): 3.4 min on 16 vCPUs (Intel Xeon).", "r²SCAN DFPT Γ-point phonons, permittivity and Born charges with their ground state (20 atoms, 72 k-points, further k-points of its own for the field's response): 2.0 min on 16 vCPUs (Intel Xeon).", "r²SCAN DFPT Γ-point phonons with their ground state (20 atoms, 280 k-points): 4.5 min on 16 vCPUs (Intel Xeon).", "Together these used 2.7 vCPU-hours."]}}